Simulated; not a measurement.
{"formula": "NaGaH3BP2O10", "space_group": "C2/c", "property": "refractive index and optical absorption", "method": {"name": "r²SCAN by independent particles, moved to HSE06's gap, without excitons, local fields, phonons or spin–orbit coupling", "program": "dft", "known_error": "In our tests on 54 crystals with direct gaps over 1.2 eV, it missed the refractive index measured below the gap by 3% on average, while Abbe numbers were about a quarter too high, and absorption near the edge was often only half the measured."}, "notes": ["The onsets share the error of HSE06's gap. In our tests on 19 crystals other than halides to which it gave over 6 eV, HSE06 missed the measured gap, mostly an edge of absorption, by 0.65 eV on average, and was usually too narrow.", "The remaining notes are on the crystal's structure and ground state.", "The gap in r²SCAN is typically 20 to 30% too narrow, by our tests."], "caution": "The crystal's structure or ground state is in some doubt; see the notes after the results.", "values": {"refractive_index_at_long_wavelengths": 1.6, "electronic_permittivity": 2.56, "refractive_index_at_589_nm": 1.61, "refractive_index_at_589_nm_by_polarisation": {"at 49° from c": 1.59, "along b": 1.61, "at 22° from a": 1.64}, "birefringence_at_long_wavelengths": 0.047, "birefringence_at_589_nm": 0.048, "abbe_number": 89, "onset_of_direct_absorption_at_1_per_μm_eV": 7.81, "onset_above_band_gap_eV": 0.51, "onset_of_direct_absorption_at_10_per_μm_eV": 8.74, "direct_absorption_at_589_nm_per_μm": 0, "efficiency_of_an_ideal_solar_cell_0.5_μm_thick_by_direct_absorption_percent": 0.0}, "structure": {"cell": {"a": 10.395, "b": 8.114, "c": 9.074, "beta": 116.5}, "sites": [["Na", "4e", 0, 0.1351, 0.25], ["Ga", "4c", 0.25, 0.25, 0], ["H", "4d", 0.25, 0.25, 0.5], ["H", "8f", -0.0099, 0.3181, 0.9272], ["B", "4e", 0, 0.5298, 0.25], ["P", "8f", 0.2224, 0.0666, 0.6778], ["O", "8f", 0.0621, 0.3703, 0.9013], ["O", "8f", 0.1108, 0.4205, 0.2484], ["O", "8f", 0.1619, 0.1995, 0.5413], ["O", "8f", 0.1719, 0.1064, 0.11], ["O", "8f", 0.1743, 0.0983, 0.8105]], "relaxed_in": "r²SCAN", "starting_structure": "a measured one from the Crystallography Open Database"}, "ground_state": {"method": "r²SCAN", "program": "dft", "energy_above_hull_meV_per_atom": 0, "magnetic_order": "none"}, "notes_on_the_results": {"notes": ["Every transition is moved up by 1.25 eV, which makes the least direct gap 7.32 eV, as in HSE06. That is also its band gap, to within 0.02 eV.", "The transition across r²SCAN's least direct gap, at Γ, is forbidden or nearly so: its Kane energy 2|p|²/m is under 0.01 eV. The first transition at that point whose mean Kane energy is 1 eV or more lies 1.16 eV higher.", "Direct absorption that is under 1 per μm, but can still matter in a thick piece, begins at the least direct gap of 7.32 eV.", "Some polarisation reaches 1 per μm at 7.69 eV, and at 8.24 eV all of them do, a spread of 0.56 eV. The first polarisation lies at 9° from c and the last at 15° from a, 70° apart.", "Up to 14 eV, the mean ε₂, smoothed, has a peak of 3.2 at 12.3 eV.", "The remaining notes are on the crystal's structure and ground state.", "Learned potentials relaxed some other structures of this formula and put them higher, and DFT didn't calculate them, so one may still be lower."]}, "run_times": {"this_property": ["HSE06 single point with band energies (36 atoms, 16 k-points, bands at 4 k-points): 25 s on 16 vCPUs (AMD EPYC).", "r²SCAN single point with independent-particle optics, 2 runs (36 atoms, 63 k-points): 16 s (1 k-point for the optics, 62 empty bands) and 4.3 min (90 empty bands) on 16 vCPUs (AMD EPYC).", "Together these used 79 vCPU-minutes."]}}